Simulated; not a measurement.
{"fragment": "CH3CHCH", "formula": "C3H5", "face": "NiSi(111)", "about": "Part of a network of reactions for the thermal atomic layer deposition of NiSi on itself. The slab was cut from the crystal at rev-vdW-DF2's lattice (a = 5.156, b = 3.364, c = 5.600 Å), and is 8.2 Å thick, with its lowest 57% of atoms held and Ni and Si outermost. In rev-vdW-DF2 it had the lowest surface energy, by only 1 to 3%, of 39 endings of 9 low-index faces that aren't polar, each in its smallest cell, at chemical potentials midway between those of the film's equilibria with its two neighbouring solids. In rev-vdW-DF2's tests of this slab with Cl, CO and an adatom, a finer k-mesh than the energies' moved an energy of adsorption by up to 0.01 eV (0.8%), a wider cell (where the site was the same) by 0.009 eV (0.7%), and more held layers by 0.03 eV (2.3%), where the percentages are of those energies' mean size.", "method": "Plane-wave PAW DFT. rev-vdW-DF2 made the structures and vibrations, from starts that learned potentials proposed, and r²SCAN+rVV10, optB88-vdW and RPBE are single points on those structures. optB88-vdW is close kin to rev-vdW-DF2, so their agreement shows little, and RPBE has no dispersion, so it binds large fragments too weakly. A star marks what is adsorbed. Each fragment is alone in its cell on a clean face, where a film that grows is crowded and rough. Energies are electronic, with no zero-point energy unless they say so. The slab is Ni42Si48, with its lowest 51 atoms held, in a cell of 1.16 nm² by 25 Å, with a dipole correction. Its k-mesh is 2×2 shifted for structures and 3×3 shifted for energies, which are extrapolated from a Gaussian smearing of 0.2 eV. Each energy had a search for lower electronic states. rev-vdW-DF2's also tested for a magnet, and the other methods have spin only where it found one. Free molecules and solids were relaxed in rev-vdW-DF2 too, in cells and meshes of their own, and each method has one cutoff for them and the slab. Atoms count as bonded within 1.22 times the sum of their covalent radii plus 0.1 Å, and hollows of different stacking aren't told apart. Wavenumbers are with the slab held still, so by the reduced mass the stretch of a bond to one of its atoms is too low, by up to about half where that atom is much the lighter.", "search": "The learned potential PET-MAD relaxed 112 starts, which were made by docking it at random sites. It then tried 64 changes to the lowest. Another learned potential relaxed 144 more starts. DFT relaxed 2 of the proposed structures.", "known_errors": ["Against 9 binding energies of H, O and small molecules on Ru, Rh and Ir, derived from measurements, the mean absolute error was 0.33 eV (29% of the mean size) in rev-vdW-DF2, 0.49 (43%) in r²SCAN+rVV10, 0.33 (29%) in optB88-vdW and 0.29 (25%) in RPBE. In rev-vdW-DF2, all of them were too strong. RPBE's error is mostly that of NH₃ and two alkanes, which it binds too weakly or not at all. In rev-vdW-DF2, 7 differences between them of over 0.2 eV (0.61 on average) were 25% off, and 100% had the right sign. So rev-vdW-DF2 missed our pass mark (0.2 eV and 25%, with differences under 50% off and 85% right in sign). Trends between faces are barely tested. No measured case had a halogen, a precursor or a large ligand, or was on Mo or a compound.", "A random 75 early fragments were searched again, about three times as hard and from another seed. In rev-vdW-DF2 that found a state over 0.1 eV lower (3% of a mean formation energy) in 6 of them, by at most 0.8 eV. The larger ones among them had had about 50 to 65 starts on PET-MAD, where later ones have 112."], "formation_energy_eV": {"reaction": "3 CH4(g) → CH3CHCH* + 3.5 H2(g)", "rev-vdW-DF2": 1.41, "r²SCAN+rVV10": 1.5, "optB88-vdW": 1.4, "RPBE": 2.41, "range": "1.01 eV, 60% of their mean size (0.10 eV without RPBE)", "signs": "agree"}, "in_rev-vdW-DF2": {"bonded": "C to 2 Si; C to 1 Si", "bonds_to_the_slab_Å": {"C1–Si(s)": [1.93, 1.95], "C3–Si(s)": [1.95]}, "own_bonds_Å": {"C1–H2": 1.1, "C1–C3": 1.55, "C3–H4": 1.1, "C3–C5": 1.53, "C5–H6": 1.1, "C5–H7": 1.1, "C5–H8": 1.1}, "bader_charge_e": -1.76, "bader_charges_e": {"C1": -1.25, "H2": 0.04, "C3": -0.57, "H4": 0.01, "C5": 0.02, "H6": -0.01, "H7": -0.0, "H8": -0.0}, "work_function_eV": {"clean": 4.92, "with_it": 4.56}, "largest_move_of_a_slab_atom_Å": 0.24, "structure_Å": "C1 0.00 0.00 1.10; H2 -0.64 -0.39 1.91; C3 1.15 0.90 1.62; H4 1.86 0.28 2.20; C5 0.67 2.06 2.50; H6 -0.01 2.73 1.96; H7 0.13 1.67 3.38; H8 1.52 2.66 2.86; Si(s) -1.06 0.86 -0.27; Si(s) 0.69 -1.29 -0.18; Si(s) 2.10 1.44 0.00"}, "run_times": ["a search for a fragment's poses with the learned potential PET-MAD (98 atoms): 540 s on 16 vCPUs (AMD EPYC).", "relaxations with a learned potential, and not DFT (98 atoms): 16 s on one shared H100.", "rev-vdW-DF2 relaxation of a slab, 3 runs (90 to 98 atoms): 40 to 102 s each on 16 vCPUs (AMD EPYC).", "rev-vdW-DF2 single point on a slab, with a search for lower electronic states, 3 runs (90 to 98 atoms): 27 to 318 s each on 16 vCPUs (AMD EPYC).", "r²SCAN+rVV10 single point on a slab, with a search for lower electronic states, 2 runs (90 to 98 atoms): 126 to 226 s each on 16 vCPUs (AMD EPYC).", "optB88-vdW single point on a slab, with a search for lower electronic states, 2 runs (90 to 98 atoms): 44 to 83 s each on 16 vCPUs (AMD EPYC).", "RPBE single point on a slab, with a search for lower electronic states, 2 runs (90 to 98 atoms): 29 to 58 s each on 16 vCPUs (AMD EPYC).", "rev-vdW-DF2 force constants of an adsorbate by finite differences in the DFT code, 2 runs (98 atoms): 551 to 619 s each on 16 vCPUs (AMD EPYC)."]}